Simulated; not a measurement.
{"formula": "CoAgSn4", "space_group": "C2/c", "property": "Bader charges", "method": {"name": "r²SCAN, with Bader's analysis of the density", "program": "our DFT code", "known_error": "In our tests on over 100 crystals, our DFT code's and VASP's mean charges of an element differed by 0.01 e in the median, and by about 0.3 e at most, in perchlorates, where our DFT code's match a calculation with all the electrons."}, "notes": ["A Bader charge is not an oxidation state: in a salt it's usually smaller, and in an alloy it also counts how the atoms share the space.", "Our own script averages the atoms' charges, and gives any maximum of the density on a bond between two like atoms of a non-metal or metalloid to those atoms.", "Electrons between the atoms, as in an electride, count as an atom's unless the density has a maximum there.", "The values leave out spin–orbit coupling.", "The remaining notes are on the crystal's structure and ground state.", "r²SCAN puts the magnetic metals Cr, Fe and Co too low in energy beside many of their compounds, so one that has been made can seem unstable, most of all where that element is among its competing phases. r²SCAN puts grey tin, the reference for Sn, about 0.1 eV per atom too far below white tin, the metal (against the real difference in Mehl et al., arXiv:2010.07168). So a metal's formation energy can be about 0.1 eV too high for each Sn atom, as our fit to measured intermetallics also finds, with a wide scatter. That changes its energy above the hull only where elemental Sn is a competing phase.", "r²SCAN can give a metal moments that are too large, or that the real one lacks, and can choose the wrong order."], "caution": "The crystal's structure or ground state is in some doubt; see the notes after the results.", "values": {"mean_charges_e": {"Co": -0.44, "Ag": -0.25, "Sn": 0.17}, "mean_basin_volumes_Å3": {"Co": 13.7, "Ag": 23.2, "Sn": 25.8}}, "structure": {"cell": {"a": 8.674, "b": 14.948, "c": 5.485, "beta": 128.13}, "sites": [["Co", "4e", 0, -0.0105, 0.25], ["Ag", "4e", 0, 0.3019, 0.25], ["Sn", "8f", 0.1335, 0.1447, 0.6188], ["Sn", "8f", 0.1912, 0.4409, 0.6961]], "relaxed_in": "r²SCAN", "starting_structure": "a calculated one from the Alexandria database"}, "ground_state": {"method": "r²SCAN", "program": "our DFT code", "energy_above_hull_meV_per_atom": 149, "magnetic_order": "ferromagnetic", "kind_of_order_is_decided_in_this_method": false}, "notes_on_the_results": {"notes": ["The remaining notes are on the crystal's structure and ground state.", "The crystal's relaxation moved far from the starting structure.", "The magnetic order is undecided, since the lowest states are too close to rank with confidence."]}, "run_times": {"this_property": ["Our DFT code, r²SCAN single point with Bader charges (12 atoms, 320 k-points, spin-polarised): 94 s on 16 vCPUs (Intel Xeon)."]}}